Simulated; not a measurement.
{"formula": "Ca3Ir2Ga3", "space_group": "Pnma", "property": "orbital make-up of the electronic states", "method": {"name": "r²SCAN, with Löwdin's projections of the states", "program": "our DFT code", "known_error": "In our tests on 61 crystals, our DFT code and VASP agreed within 0.05 eV on a centre and 1 point on a share nine times in ten, but another choice of orbitals often changes a share by 10 to 60% of itself, and typically moves a centre by 0.1 eV, or by 0.3 for an early metal's d and 0.7 for a metal's p."}, "notes": ["Our DFT code projects the states on free atoms' orbitals, made orthogonal by Löwdin's method, and our own script averages over energy, so counts and shares are approximate.", "A shell's centre is the mean energy of the middle 80% of its filled states, over all its element's atoms, and its marks are the means around their 10% and 90% points. Its count includes its share of the bonds, so a formally empty shell has one too.", "Energies are from the Fermi level, and states are counted down to −12 eV, or −17 for Ga 4s and Ga 4p. A shell may have gaps between its marks, so its centre is a mean and needn't be a level. Weight in a distant band can pull a mark far out, and the centre too.", "Densities of states are of both spins, and are converged to about 5%, except beside narrow peaks and in dips. Those at the Fermi level are averaged over about 0.1 eV, so beside a steep edge they take in its tail.", "The rest of the states lies in shells that aren't named, such as most elements' outer s, or in no orbital, as between the atoms. Most metals' empty p shells aren't projected on, so their neighbours' counts and shares take in part of that weight.", "The empty d shell of Ca is projected on for the shares, and not for the counts.", "The d shell of Ca is wide enough to take in part of the neighbours' states, so its weight at the Fermi level can be too high.", "These states are calculated without spin–orbit coupling, which would split Ir 5d."], "structure": {"cell": {"a": 8.098, "b": 14.77, "c": 5.813}, "sites": [["Ca", "4c", 0.201, 0.25, 0.1199], ["Ca", "8d", 0.0488, 0.1075, 0.6131], ["Ir", "8d", 0.1081, 0.5975, 0.8955], ["Ga", "4c", 0.3587, 0.25, 0.5716], ["Ga", "8d", 0.1788, 0.0397, 0.1295]], "relaxed_in": "r²SCAN", "starting_structure": "a calculated one from the Materials Project"}, "values": {"filled_shells": {"Ir 5d": {"electrons_per_atom": 8.3, "centre_eV": -2.65, "lower_mark_eV": -4.2, "upper_mark_eV": -1.4}, "Ga 4s": {"electrons_per_atom": 1.4, "centre_eV": -6.6, "lower_mark_eV": -8.4, "upper_mark_eV": -2.4}, "Ga 4p": {"electrons_per_atom": 2.5, "centre_eV": -2.62, "lower_mark_eV": -5.1, "upper_mark_eV": -0.5}}, "states_at_the_fermi_level_per_eV_per_atom": 0.45, "mean_states_per_eV_per_atom_in_ranges_from_the_fermi_level": {"−1.5 to 0 eV": 0.44, "−0.3 to 0 eV": 0.39, "0 to 0.3 eV": 0.56, "0 to 1.5 eV": 0.57}, "shares_at_the_fermi_level_percent": {"Ga 4p": 38, "Ca 3d": 26, "Ir 5d": 23, "Ga 4s": 3, "the rest": 10}, "states_at_the_fermi_level_per_eV_per_atom_of_its_element": {"Ca 3d": 0.32, "Ir 5d": 0.41, "Ga 4s": 0.03, "Ga 4p": 0.46}}, "ground_state": {"method": "r²SCAN", "program": "our DFT code", "energy_above_hull_meV_per_atom": 0, "magnetic_order": "none"}, "notes_on_the_results": {"notes": ["Within 1.5 eV of the Fermi level the density of states, per eV and atom and averaged over about 0.1 eV, is highest (0.69) at +1.05 eV. Within 1.5 eV of the Fermi level it is lowest (0.28) at −0.40 eV."]}, "run_times": {"this_property": ["Our DFT code, r²SCAN single point with density of states, 2 runs (32 atoms, 90 k-points, 480-point k-mesh for the density of states): 2.9 min each on 16 vCPUs (AMD EPYC).", "Of these, the runs added for the analysis of the shells (methods run: r²SCAN) used 46 vCPU-minutes.", "Of these, the runs added for the analysis of the Fermi level (methods run: r²SCAN) used 46 vCPU-minutes.", "A calculation may also rest on runs that weren't added for it."]}}